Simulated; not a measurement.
{"formula": "KNaPuBr6", "space_group": "P-31c", "property": "relaxed structure and formation energy", "method": {"name": "r²SCAN+U (U = 1 eV on Pu)", "program": "dft", "known_error": "On 18 oxides and halides of Np and Pu in our tests, each left out of the fit of its elements' energies, it missed measured formation enthalpies by 0.04 eV per atom on average, but, partly against estimated enthalpies, it put some halides 0.05 to 0.27 too low."}, "notes": ["A learned potential took the relaxation's first steps, and DFT finished it. No distortion of lower symmetry was looked for, except any that an order of spins or orbitals brings, so the crystal may be unstable against one.", "The values with spin–orbit coupling rest on a further run, with no atom moved and the spins started along c. All the others leave it out.", "The hull is built from a list of measured and predicted phases of these elements, in the same method. Most of those were relaxed by a learned potential and then loosely by DFT, which in a few left the potential's cell as it was.", "The energies of the metals with a U, and of O₂, F₂ and Cl₂, each have a shift that is fitted to measured formation enthalpies.", "The density takes Pu's mass number as 244.", "The formation energy is relative to bcc K, bcc Na, Pu's fitted energy and solid Br₂.", "Our list of phases has no other structure of this formula, so none was compared.", "The moments on plutonium are the spins alone, without the orbital moment, which opposes the spin and is usually as large or larger. The real moments on plutonium, and their order, may be quite different, or they may vanish.", "Plutonium has no stable isotope, so this crystal is radioactive.", "The formation energy isn't corrected for spin–orbit coupling.", "In our tests on NpO₂ and PuO₂, the gap in r²SCAN+U was 0.9 to 1.4 eV too narrow (against the measured gaps in McCleskey et al., J. Appl. Phys. 113, 013515, 2013).", "r²SCAN+U can choose the wrong magnetic order, or give one to a crystal that really has none."], "caution": "Some of these results are doubtful; see the notes after them.", "structure": {"cell": {"a": 7.461, "c": 13.846}, "sites": [["K", "2b", 0, 0, 0], ["Na", "2c", "1/3", "2/3", 0.25], ["Pu", "2d", "2/3", "1/3", 0.25], ["Br", "12i", 0.0194, 0.3725, 0.6354]], "relaxed_in": "r²SCAN+U (U = 1 eV on Pu)", "before_relaxation": {"source": "a calculated one from the Alexandria database", "space_group": "P-31c", "cell": {"a": 7.516, "c": 14.259}, "sites": [["K", "2b", 0, 0, 0], ["Na", "2c", "1/3", "2/3", 0.25], ["Pu", "2d", "2/3", "1/3", 0.25], ["Br", "12i", 0.024, 0.3754, 0.6372]]}}, "values": {"formation_energy_eV_per_atom": -1.747, "energy_above_hull_meV_per_atom": 10, "band_gap_eV": 1.29, "gap_is_direct": false, "least_direct_gap_eV": 1.32, "density_g_per_cm3": 3.91, "volume_Å3_per_atom": 37.08, "magnetic_order": "ferromagnetic", "kind_of_order_is_decided_in_this_method": false, "net_moment_μB_per_formula_unit": 4.0, "band_gap_with_spin_orbit_eV": 1.25, "dimensions_of_bonding": 3, "is_polar": false, "nearest_neighbours_Å": {"Pu–Br": 2.77, "Na–Br": 2.96, "K–Br": 3.29}, "neighbours": {"K": "6 Br at 3.29 Å [KBr₆ octahedron]", "Na": "6 Br at 2.96 Å [NaBr₆ octahedron, angles 79 to 94°]", "Pu": "6 Br at 2.77 Å [PuBr₆ octahedron, angles 86 to 93°]", "Br": "1 Pu at 2.77 Å, 1 Na at 2.96 Å and 1 K at 3.29 Å"}, "lowest_mixture_of_other_formulas": [{"formula": "K2PuBr6", "space_group": "P2_1/c", "share_of_atoms": 0.5, "formation_energy_eV_per_atom": -1.82, "structure_is_from": "Alexandria"}, {"formula": "Na2PuBr6", "space_group": "Pnnm", "share_of_atoms": 0.5, "formation_energy_eV_per_atom": -1.694, "structure_is_from": "Alexandria"}], "energy_above_that_mixture_meV_per_atom": 10}, "notes_on_the_results": {"notes": ["Through its 6 Br, Na shares edges with 3 Pu. Through its 6 Br, Pu shares edges with 3 Na. That count leaves out K.", "The magnetic order is undecided, since the lowest states are too close to rank with confidence. The spins lie 7.4 Å or more apart and hardly couple, so they would be paramagnetic at all but the lowest temperatures.", "An order of the f orbitals strains the crystal by up to 1.2% and shifts atoms by up to 0.05 Å, which is averaged out in the structure that is given.", "Occupations of the f shells' natural orbitals, out of 1 for each spin, with U = 1 eV on Pu: Pu, majority 0.99 × 4, 0.23, 0.22, 0.10 and minority 0.11 × 2, 0.09, 0.03 × 3, 0.00. These 5f orbitals are found without spin–orbit coupling, which would mix them, so the real states are combinations of them.", "The electrons with a U may settle in several states, and this is the lowest that a search found in this cell. The orbitals with a U have less symmetry than the starting structure, and the atoms were free to follow. An order of f orbitals can distort a crystal far more here than it really does.", "The band gap is indirect, from Γ to M. Both edges of the gap belong to the majority spin. The least direct gap within one spin lies at Γ."]}, "run_times": {"relaxation_and_ground_state": ["The learned potential PET-OMat, first guess at the structure, which DFT may not use (18 atoms): 10 s on 4 vCPUs (AMD EPYC).", "r²SCAN+U single point, 11 runs (18 atoms, spin-polarised): from 30 s (8 k-points, light settings) to 3.1 min (18 k-points) on 4 vCPUs (Intel Xeon), summing to 14 min.", "r²SCAN+U single point, 7 runs (36 atoms, spin-polarised, light settings): from 20 s to 31 s (both of those: 6 k-points) on 16 vCPUs, summing to 2.7 min.", "r²SCAN+U search for the lowest filling of the orbitals, 3 runs (18 atoms, 4 k-points, spin-polarised, light settings): 31 s to 5.3 min each on 4 vCPUs (Intel Xeon), summing to 9.8 min.", "r²SCAN+U relaxation, 5 runs (18 atoms, spin-polarised): from 69 s (18 k-points, 3 steps) to 4.9 min (18 k-points, 10 steps) on 16 vCPUs (AMD EPYC), summing to 14 min.", "r²SCAN+U single point with band energies, 3 runs (18 atoms, spin-polarised): from 25 s (12 k-points, bands at 13 k-points) to 51 s (60 k-points, bands at 45 k-points) on 16 vCPUs (AMD EPYC), summing to 2.1 min.", "r²SCAN+U+SOC single point with band energies (18 atoms, 12 k-points, bands at 13 k-points): 6.3 min on 16 vCPUs (AMD EPYC).", "Together these used 8.3 vCPU-hours."]}}